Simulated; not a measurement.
{"formula": "NaCoHP2O7", "space_group": "P1", "property": "band gap", "method": {"name": "HSE06, without phonons or spin–orbit coupling", "program": "dft", "known_error": "In our tests on 44 magnetic insulators of 3d metals, HSE06 missed the measured gap, mostly an edge of absorption, by 0.7 eV on average, and was usually too wide."}, "notes": ["Whether the gap is direct is judged in the zone of the magnetic cell, which is twice as large as the crystal's primitive cell and folds its bands.", "Excitations within a partly filled d shell can absorb light far below this gap.", "The remaining notes are on the crystal's structure and ground state.", "The crystal's structure is within 0.1 Å of space group P-1.", "r²SCAN+U can choose the wrong magnetic order, or give one to a crystal that really has none."], "caution": "The crystal's structure or ground state is in some doubt; see the notes after the results.", "structure": {"cell": {"a": 6.521, "b": 6.515, "c": 6.646, "alpha": 84.17, "beta": 66.75, "gamma": 87.57}, "sites": [["Na", "1a", 0, 0, 0], ["Na", "1a", 0.376, 0.6792, 0.5183], ["Co", "1a", -0.0286, 0.4895, 0.3727], ["Co", "1a", 0.4058, 0.1949, 0.1469], ["H", "1a", 0.1141, 0.6296, 0.9586], ["H", "1a", 0.2635, 0.0506, 0.561], ["P", "1a", -0.0508, -0.0177, 0.4809], ["P", "1a", 0.4308, 0.6997, 0.0364], ["P", "1a", 0.5236, 0.2189, 0.6251], ["P", "1a", 0.8557, 0.4614, 0.8926], ["O", "1a", -0.0378, 0.5492, 0.0409], ["O", "1a", 0.0269, 0.4559, 0.6621], ["O", "1a", 0.0539, 0.17, 0.3159], ["O", "1a", 0.0707, 0.9296, 0.6331], ["O", "1a", 0.3079, 0.7509, 0.8853], ["O", "1a", 0.3258, 0.5129, 0.2034], ["O", "1a", 0.3536, 0.226, 0.856], ["O", "1a", 0.4156, 0.1309, 0.4783], ["O", "1a", 0.4595, 0.8767, 0.1528], ["O", "1a", 0.6392, 0.4175, 0.5073], ["O", "1a", 0.6753, 0.6283, 0.878], ["O", "1a", 0.7039, 0.0516, 0.6388], ["O", "1a", 0.7403, 0.2625, 0.0092], ["O", "1a", 0.9223, 0.8059, 0.3625]], "relaxed_in": "r²SCAN+U (U = 2.3 eV on Co)", "starting_structure": "a calculated one from the Materials Project"}, "values": {"band_gap_eV": 5.03, "gap_type": "indirect, but nearly direct", "least_direct_gap_eV": 5.05, "sizes_of_the_largest_moments_within_atomic_spheres_μB": {"Co": 2.65}}, "ground_state": {"method": "r²SCAN+U", "program": "dft", "energy_above_hull_meV_per_atom": 0, "band_gap_eV": 3.84, "magnetic_order": "antiferromagnetic"}, "notes_on_the_results": {"notes": ["The remaining notes are on the crystal's structure and ground state.", "The crystal's relaxation moved far from the starting structure."]}, "run_times": {"this_property": ["HSE06 single point with band energies (48 atoms, 12 k-points, bands at 6 k-points, spin-polarised): 6.1 min on 16 vCPUs (Intel Xeon)."]}}